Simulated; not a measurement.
{"formula": "PbPrO2Cl", "space_group": "P2_1/m", "property": "orbital make-up of the electronic states", "method": {"name": "r²SCAN, with Löwdin's projections of the states", "program": "our DFT code", "known_error": "In our tests on 61 crystals, our DFT code and VASP agreed within 0.05 eV on a centre and 1 point on a share nine times in ten, but another choice of orbitals often changes a share by 10 to 60% of itself, and typically moves a centre by 0.1 eV, or by 0.3 for an early metal's d and 0.7 for a metal's p."}, "notes": ["Our DFT code projects the states on free atoms' orbitals, made orthogonal by Löwdin's method, and our own script averages over energy, so counts and shares are approximate.", "A shell's centre is the mean energy of the middle 80% of its filled states, over all its element's atoms, and its marks are the means around their 10% and 90% points. Its count includes its share of the bonds, so a formally empty shell has one too.", "What a shell has below the lowest energy that is counted, as in the 2s bands of N, O and F, is left out, so its count can be short.", "Energies are from the valence-band top, and states are counted down to −12 eV, or −17 for Pb 6s. A shell may have gaps between its marks, so its centre is a mean and needn't be a level. Weight in a distant band can pull a mark far out, and the centre too.", "The shares of the highest filled and the lowest empty state are means over any states that are degenerate with them. Those within 0.3 eV can differ, since a flatter band nearby can outweigh that state.", "The rest of the states lies in shells that aren't named, such as most elements' outer s, or in no orbital, as between the atoms. Most metals' empty p shells aren't projected on, so their neighbours' counts and shares take in part of that weight.", "The d shell of Pr is wide enough to take in part of the neighbours' states, so its weight in the filled states can be too high.", "These states are calculated without spin–orbit coupling, which would split Pb 6p.", "The remaining notes are on the crystal's structure and ground state.", "Pr is calculated as trivalent, with its 4f electrons held in the core, so their moment and levels are left out. Its PAW file is pslibrary's, regenerated with an added f projector that was set by agreement with VASP.", "Pr's filled 4f level can really lie above the anions' bands, and narrow the gap greatly.", "The gap in r²SCAN is usually too narrow, unless a real 4f level lies inside it.", "With spin–orbit coupling a gap in r²SCAN is usually too narrow, so it needn't be nearer the real one than the gap without.", "The ground state's values with spin–orbit coupling are our DFT code's without it, plus the changes that VASP finds in r²SCAN, since our DFT code can't add it with our PAW files that hold 4f electrons in the core."], "caution": "The crystal's structure or ground state is in some doubt; see the notes after the results.", "values": {"filled_shells": {"Pb 6s": {"electrons_per_atom": 1.8, "centre_eV": -5.63, "lower_mark_eV": -7.1, "upper_mark_eV": -0.6}, "Pb 6p": {"electrons_per_atom": 1.1, "centre_eV": -2.29, "lower_mark_eV": -3.7, "upper_mark_eV": -0.5}, "Pr 5d": {"electrons_per_atom": 1.3, "centre_eV": -2.81, "lower_mark_eV": -4.0, "upper_mark_eV": -1.4}, "O 2p": {"electrons_per_atom": 4.9, "centre_eV": -2.0, "lower_mark_eV": -4.1, "upper_mark_eV": -0.8}, "Cl 3p": {"electrons_per_atom": 5.5, "centre_eV": -2.94, "lower_mark_eV": -3.7, "upper_mark_eV": -2.0}}, "shares_within_0.3_eV_of_the_valence_band_top_percent": {"O 2p": 61, "Pb 6s": 20, "Pb 6p": 12, "Pr 5d": 3, "Cl 3p": 1, "the rest": 2}, "shares_within_0.3_eV_of_the_conduction_band_bottom_percent": {"Pb 6p": 56, "Pr 5d": 17, "O 2p": 7, "Pb 6s": 5, "Cl 3p": 2, "the rest": 13}, "shares_of_the_highest_filled_state_percent": {"O 2p": 64, "Pb 6s": 21, "Pb 6p": 10, "Pr 5d": 3, "the rest": 2}, "shares_of_the_lowest_empty_state_percent": {"Pb 6p": 55, "Pr 5d": 22, "Pb 6s": 8, "Cl 3p": 4, "O 2p": 3, "the rest": 7}}, "structure": {"cell": {"a": 6.95, "b": 4.067, "c": 8.354, "beta": 108.55}, "sites": [["Pb", "2e", 0.1779, 0.25, 0.4259], ["Pr", "2e", 0.1714, 0.25, 0.9199], ["O", "2e", 0.0092, 0.25, 0.6258], ["O", "2e", 1.001, 0.25, 0.1257], ["Cl", "2e", 0.5526, 0.25, 0.8366]], "relaxed_in": "r²SCAN", "starting_structure": "a calculated one from the Alexandria database"}, "ground_state": {"method": "r²SCAN", "program": "our DFT code", "energy_above_hull_meV_per_atom": 18, "magnetic_order_without_4f_moments": "none"}, "notes_on_the_results": {"notes": ["The remaining notes are on the crystal's structure and ground state.", "The ground state's band edges weren't searched for again with spin–orbit coupling, so its gap with that may be too wide."]}, "run_times": {"this_property": ["Our DFT code, r²SCAN single point with density of states (10 atoms, 96 k-points, 882-point k-mesh for the density of states): 32 s on 16 vCPUs (Intel Xeon)."]}}